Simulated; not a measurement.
{"material": "amorphous Hf₀.₈Zr₀.₂O₁.₄₅N₀.₃₆ on Si", "family": "amorphous insulators on silicon, germanium and other cubic channels", "design": {"channel": "Si", "host": "Hf", "guest": "Zr", "share": 0.2, "nitrogen": 0.2}, "what": "one cell of amorphous Hf₀.₈Zr₀.₂O₁.₄₅N₀.₃₆", "formula": "Hf28Zr7N12O52", "method": "Quenched from the melt with the learned potential PET-MAD, which also gave the vibrations, and relaxed with its cell in r²SCAN (our DFT code). The gap with vibrations is from one snapshot, so its difference from the gap at rest is noisy. A gap is at Γ. It passes over one filled level for every 20 anions, and up to as many empty ones that are spread over fewer than ten atoms. The optical permittivity is from r²SCAN in VASP.", "check_against_measurements": {"summary": "This method failed its check, against internal photoemission from one group on 12 channels and photoemission from seven groups on silicon. Between channels, a change in the insulator's conduction edge over the channel's valence edge was 0.68 eV off (root mean square), where 0.5 was allowed and predicting no change gives 0.70. A change of insulator was 0.69 eV off for electrons, against 0.64, and 0.87 for holes, against 0.92. Without silica, both were about twice as far off as predicting no change. Against internal photoemission, the conduction edges of insulators other than silica lay 0.5 eV too low on silicon, on average, and 0.5 eV too high on germanium. Barriers for holes were 0.7 eV too high on average, and Al₂O₃'s and HfO₂'s on silicon 0.9 to 2.3 eV too high. Nine of the alloy channels weren't compared, SiGe among them. The channel's gap, which the barrier for electrons subtracts, is unchecked, as are the density, the permittivity and the bonds.", "properties": {}}, "caveats": ["By our own rule, a cell is partly crystallised if its cations' strongest Bragg peak is over half a perfect crystal's. Glassy ones have 0.15 to 0.4 of it, and some lie between.", "The hybrid's gaps of these glasses can miss those of real films by about 2 eV either way. Silica's is 9.9 eV against a measured 8.9 (Afanas'ev and Stesmans, 2000)."], "quench_ps": 13.8, "partly_crystallised": false, "density_g_cm3": 8.888, "optical_permittivity_zz": 5.005, "gap_ev": {"r2scan": 3.474, "hse06": 4.333, "dielectric_dependent_pbe0": 4.675, "dielectric_dependent_pbe0_with_vibrations": 4.621}, "cations": {"Hf": {"anions_around": 6.5, "median_bond_angstrom": 2.13}, "Zr": {"anions_around": 6.714, "median_bond_angstrom": 2.156}}, "largest_force_left_ev_angstrom": 0.035, "structure_from_learned_potential": {"lattice_angstrom": [[10.746, 0.0, 0.0], [0.0, 10.746, 0.0], [0.0, 0.0, 10.746]], "sites_fractional": [["O", 0.3458, 0.4031, 0.4119], ["Hf", 0.5351, 0.1066, 0.2828], ["Hf", 0.2275, 0.0058, 0.4883], ["O", 0.2906, 0.539, 0.8934], ["N", 0.0409, 0.9499, 0.6256], ["O", 0.9282, 0.5182, 0.2601], ["O", 0.5563, 0.2182, 0.4351], ["Hf", 0.6685, 0.0978, 0.5484], ["O", 0.5206, 0.0115, 0.6724], ["O", 0.5752, 0.8634, 0.8612], ["Hf", 0.0027, 0.3899, 0.102], ["O", 0.9017, 0.267, 0.2192], ["O", 0.8188, 0.5409, 0.7769], ["O", 0.1256, 0.6515, 0.4011], ["N", 0.9676, 0.2246, 0.9772], ["Hf", 0.7171, 0.5951, 0.5155], ["O", 0.0455, 0.4554, 0.9139], ["O", 0.401, 0.2461, 0.2074], ["Hf", 0.5137, 0.6457, 0.2727], ["O", 0.1528, 0.8977, 0.336], ["O", 0.8912, 0.4763, 0.5254], ["Hf", 0.0533, 0.6879, 0.2259], ["O", 0.619, 0.4887, 0.8878], ["O", 0.0504, 0.9214, 0.912], ["Zr", 0.3212, 0.8921, 0.2103], ["O", 0.6362, 0.4628, 0.6371], ["O", 0.6265, 0.2236, 0.6931], ["N", 0.9572, 0.0235, 0.1275], ["Hf", 0.8694, 0.8452, 0.6581], ["Zr", 0.7404, 0.3589, 0.7701], ["Hf", 0.9624, 0.6199, 0.8611], ["Zr", 0.6762, 0.6811, 0.8277], ["O", 0.7025, 0.0095, 0.2101], ["O", 0.2377, 0.0389, 0.1118], ["O", 0.7071, 0.7354, 0.0344], ["O", 0.6886, 0.4253, 0.399], ["O", 0.3017, 0.8096, 0.8579], ["Hf", 0.6508, 0.0612, 0.8221], ["O", 0.8557, 0.9768, 0.4373], ["O", 0.4865, 0.6513, 0.7669], ["O", 0.1182, 0.3651, 0.3362], ["Hf", 0.808, 0.1472, 0.0824], ["Hf", 0.4389, 0.4728, 0.8168], ["O", 0.5693, 0.8239, 0.2432], ["O", 0.8972, 0.2709, 0.7335], ["Hf", 0.4309, 0.8342, 0.7311], ["Hf", 0.1458, 0.8607, 0.7595], ["O", 0.4697, 0.11, 0.887], ["Hf", 0.3125, 0.6242, 0.4772], ["Zr", 0.9584, 0.1216, 0.5936], ["O", 0.1035, 0.2468, 0.6495], ["Hf", 0.6203, 0.3773, 0.0528], ["O", 0.6058, 0.9808, 0.4231], ["N", 0.224, 0.1745, 0.871], ["Hf", 0.1928, 0.3093, 0.4968], ["Zr", 0.5939, 0.8916, 0.0597], ["O", 0.4253, 0.7673, 0.0805], ["N", 0.8959, 0.8057, 0.2329], ["O", 0.6176, 0.5303, 0.159], ["N", 0.955, 0.6671, 0.0456], ["Hf", 0.5175, 0.3873, 0.5054], ["Hf", 0.8905, 0.8579, 0.0208], ["O", 0.7043, 0.2411, 0.9247], ["Zr", 0.3641, 0.1509, 0.7293], ["N", 0.7457, 0.9937, 0.9767], ["Hf", 0.2727, 0.389, 0.2268], ["O", 0.1501, 0.5298, 0.1425], ["Hf", 0.856, 0.3599, 0.3772], ["Hf", 0.0926, 0.0793, 0.0067], ["O", 0.7082, 0.6685, 0.3361], ["Hf", 0.028, 0.6014, 0.5502], ["Hf", 0.2903, 0.643, 0.0429], ["Hf", 0.7369, 0.865, 0.3353], ["N", 0.0864, 0.1258, 0.4351], ["O", 0.6843, 0.7389, 0.6426], ["N", 0.5043, 0.5822, 0.4587], ["O", 0.4031, 0.3517, 0.6766], ["Hf", 0.0646, 0.2944, 0.8297], ["O", 0.347, 0.7288, 0.3245], ["N", 0.8451, 0.782, 0.8369], ["Hf", 0.7949, 0.6086, 0.1544], ["N", 0.0557, 0.698, 0.7137], ["N", 0.7871, 0.0208, 0.6814], ["O", 0.3163, 0.1692, 0.5375], ["O", 0.8126, 0.4415, 0.0542], ["Hf", 0.3576, 0.1768, 0.0308], ["O", 0.1823, 0.2884, 0.0949], ["O", 0.4484, 0.345, 0.9702], ["O", 0.1845, 0.4922, 0.5728], ["O", 0.3826, 0.5343, 0.1704], ["O", 0.6468, 0.232, 0.167], ["O", 0.2859, 0.9791, 0.6808], ["O", 0.8172, 0.2134, 0.488], ["Zr", 0.9962, 0.9954, 0.3106], ["O", 0.8761, 0.7186, 0.5112], ["O", 0.1821, 0.7775, 0.1222], ["O", 0.313, 0.7634, 0.5931], ["O", 0.4638, 0.0225, 0.1197], ["O", 0.3688, 0.0093, 0.3527]]}, "structure_after_r2scan": {"lattice_angstrom": [[10.793, -0.108, 0.126], [-0.108, 10.634, 0.104], [0.126, 0.104, 10.807]], "sites_fractional": [["O", 0.347, 0.3958, 0.4061], ["Hf", 0.5326, 0.1069, 0.2837], ["Hf", 0.2238, 0.002, 0.4926], ["O", 0.2979, 0.5308, 0.8953], ["N", 0.0429, 0.951, 0.6274], ["O", 0.9267, 0.5203, 0.2597], ["O", 0.5574, 0.2165, 0.4343], ["Hf", 0.6653, 0.0942, 0.5481], ["O", 0.522, 0.0087, 0.6714], ["O", 0.5743, 0.8643, 0.8619], ["Hf", 0.0025, 0.3944, 0.0974], ["O", 0.9006, 0.2698, 0.2167], ["O", 0.8209, 0.5431, 0.7691], ["O", 0.123, 0.6485, 0.4039], ["N", 0.9674, 0.2297, 0.9745], ["Hf", 0.7219, 0.5931, 0.5159], ["O", 0.0499, 0.4603, 0.9098], ["O", 0.3991, 0.2463, 0.2043], ["Hf", 0.5104, 0.6407, 0.2725], ["O", 0.1495, 0.8957, 0.3388], ["O", 0.8928, 0.4699, 0.5256], ["Hf", 0.0533, 0.6879, 0.2297], ["O", 0.6211, 0.4947, 0.8877], ["O", 0.0509, 0.9314, 0.9175], ["Zr", 0.321, 0.8912, 0.2116], ["O", 0.6324, 0.464, 0.6382], ["O", 0.6311, 0.2229, 0.6917], ["N", 0.9531, 0.0281, 0.1309], ["Hf", 0.8688, 0.8461, 0.6534], ["Zr", 0.7424, 0.3606, 0.7664], ["Hf", 0.9585, 0.621, 0.8616], ["Zr", 0.6751, 0.6867, 0.8271], ["O", 0.6985, 0.0095, 0.207], ["O", 0.238, 0.0383, 0.1134], ["O", 0.7071, 0.7367, 0.0364], ["O", 0.692, 0.4254, 0.4031], ["O", 0.2934, 0.7973, 0.8618], ["Hf", 0.6524, 0.0613, 0.8221], ["O", 0.8546, 0.9669, 0.4382], ["O", 0.4874, 0.6535, 0.7661], ["O", 0.1164, 0.3672, 0.339], ["Hf", 0.8062, 0.1506, 0.0806], ["Hf", 0.4441, 0.4702, 0.8154], ["O", 0.5644, 0.8219, 0.2437], ["O", 0.8994, 0.2733, 0.7338], ["Hf", 0.4274, 0.8334, 0.7334], ["Hf", 0.1405, 0.8633, 0.7675], ["O", 0.4683, 0.1073, 0.8837], ["Hf", 0.3113, 0.6239, 0.4802], ["Zr", 0.9573, 0.1243, 0.5962], ["O", 0.1056, 0.2427, 0.6508], ["Hf", 0.6209, 0.3809, 0.0522], ["O", 0.6049, 0.9794, 0.4217], ["N", 0.2268, 0.1801, 0.8724], ["Hf", 0.1938, 0.3054, 0.4944], ["Zr", 0.5921, 0.8903, 0.061], ["O", 0.4235, 0.773, 0.077], ["N", 0.8944, 0.805, 0.23], ["O", 0.6183, 0.5277, 0.1638], ["N", 0.956, 0.6706, 0.0444], ["Hf", 0.5161, 0.3856, 0.5053], ["Hf", 0.8904, 0.8619, 0.02], ["O", 0.705, 0.2456, 0.9235], ["Zr", 0.3622, 0.151, 0.7304], ["N", 0.7461, 0.9969, 0.9754], ["Hf", 0.2701, 0.3886, 0.224], ["O", 0.1479, 0.5312, 0.1393], ["Hf", 0.8583, 0.3596, 0.3759], ["Hf", 0.0935, 0.0886, 0.016], ["O", 0.7057, 0.6698, 0.3386], ["Hf", 0.0287, 0.5966, 0.5558], ["Hf", 0.2884, 0.6487, 0.0339], ["Hf", 0.7329, 0.8664, 0.3317], ["N", 0.088, 0.1248, 0.436], ["O", 0.6885, 0.7404, 0.6411], ["N", 0.4999, 0.5788, 0.4584], ["O", 0.4044, 0.3496, 0.6758], ["Hf", 0.0673, 0.2984, 0.8273], ["O", 0.3447, 0.7232, 0.3229], ["N", 0.8467, 0.786, 0.8348], ["Hf", 0.7952, 0.6111, 0.1568], ["N", 0.0611, 0.6953, 0.7163], ["N", 0.7873, 0.0212, 0.6787], ["O", 0.3146, 0.1645, 0.5395], ["O", 0.8134, 0.4466, 0.052], ["Hf", 0.3622, 0.1745, 0.0302], ["O", 0.177, 0.2851, 0.0982], ["O", 0.4534, 0.3431, 0.9693], ["O", 0.1852, 0.4878, 0.5743], ["O", 0.3809, 0.5369, 0.1624], ["O", 0.6473, 0.2347, 0.1669], ["O", 0.2846, 0.975, 0.6887], ["O", 0.8207, 0.2078, 0.4849], ["Zr", 0.9968, 0.995, 0.3128], ["O", 0.8827, 0.712, 0.5136], ["O", 0.1837, 0.7788, 0.1252], ["O", 0.3224, 0.7666, 0.589], ["O", 0.4649, 0.0243, 0.1201], ["O", 0.3672, 0.0065, 0.3532]]}, "run_times": ["r²SCAN and HSE06 on the channel's crystal in our DFT code (8 atoms): 26 s on 16 vCPUs (Intel Xeon).", "melt, quench and vibrations of the glass with PET-MAD, 6 runs (99 atoms): 2,174 to 2,354 s each on 4 vCPUs (AMD EPYC).", "r²SCAN relaxation of the glass in our DFT code, 6 runs (99 atoms): 204 to 895 s each on 16 vCPUs (AMD EPYC, Intel Xeon).", "levels of the glass in our DFT code, once with HSE06 and twice with dielectric-dependent PBE0, 6 runs (99 atoms): 381 to 1,133 s each on 16 vCPUs (AMD EPYC, Intel Xeon).", "melt and quench of the insulator on the channel with PET-MAD, 10 runs (215 atoms): 589 to 1,355 s each on 16 vCPUs (AMD EPYC, Intel Xeon).", "r²SCAN relaxation of the stack in our DFT code, 10 runs (215 atoms): 275 to 471 s each on 16 vCPUs (Intel Xeon)."]}